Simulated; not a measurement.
{"formula": "FeAl2O4", "space_group": "I4_1/amd", "property": "electric field gradients and quadrupole couplings", "method": {"name": "r²SCAN+U (U = 2.5 eV on Fe)", "program": "dft", "known_error": "In our tests on 74 crystals, none a known magnet or with a U, 83 quadrupole couplings lay typically 10% from the measured ones, but small ones can be far off, and in four salts with nearly degenerate d orbitals Fe's Mössbauer splittings were mostly 1.6 to 3 times too large."}, "notes": ["The gradients are for atoms at rest. Vzz is the tensor's principal value of largest size. A coupling is the size of eQVzz/h, for the isotope's tabulated quadrupole moment Q (Stone, IAEA, INDC(NDS)-0833, 2021).", "The gradients are those of the magnetic state, whose order, uneven filling of the orbitals or slight distortion can give a site a gradient or an asymmetry that the structure's symmetry forbids. Where it makes a site's atoms differ, the largest is given. An NQR line leaves out the hyperfine field of that order, which would split it.", "The remaining notes are on the crystal's structure and ground state.", "In our tests on oxides, the gap in r²SCAN with a U missed measured ones by 0.5 eV on average, and was about as often too wide as too narrow.", "r²SCAN+U can choose the wrong magnetic order, or give one to a crystal that really has none.", "With a U, an order of the d orbitals can distort a crystal far more than it really does."], "caution": "The crystal's structure or ground state is in some doubt; see the notes after the results.", "structure": {"origin_choice": 2, "cell": {"a": 5.716, "c": 8.294}, "sites": [["Fe", "4a", 0, 0.75, 0.125], ["Al", "8d", 0, 0, 0.5], ["O", "16h", 0, 0.0284, 0.2682]], "relaxed_in": "r²SCAN+U (U = 2.5 eV on Fe)", "starting_structure": "a calculated one from the Materials Project"}, "values": {"sites": {"Fe": {"Vzz_1e21_V_per_m2": 19.7, "asymmetry": 0.0}, "Al": {"Vzz_1e21_V_per_m2": -1.09, "asymmetry": 0.48, "Vzz_axis": "at 47° to its shortest bond (to O)", "isotope": "27Al", "quadrupole_coupling_size_MHz": 3.88, "highest_NQR_line_MHz": 1.12}, "O": {"Vzz_1e21_V_per_m2": 0.71, "asymmetry": 0.43, "isotope": "17O", "quadrupole_coupling_size_MHz": 0.439, "highest_NQR_line_MHz": 0.127}}}, "ground_state": {"method": "r²SCAN+U", "program": "dft", "energy_above_hull_meV_per_atom": 0, "magnetic_order": "antiferromagnetic"}, "notes_on_the_results": {"notes": ["By Löwdin's projections, Al's p orbital along the axis of Vzz holds 0.42 electrons, and the two across it 0.43 each on average. These counts move charge from anions to cations, so they compare only between sites with like neighbours, and to about 0.03 electron. In our tests an imbalance of under 0.2 electron followed the gradient poorly.", "The remaining notes are on the crystal's structure and ground state.", "The crystal's relaxation began in space group Fd-3m with 14 atoms in the primitive cell, and didn't keep that symmetry.", "The lowest calculated mixture of competing phases rests on the fitted energy of Fe, with which that metal's compounds are usually off by 0.1 eV for each of its atoms, and seldom by over 0.3. Alloys and other metal-rich compounds of Fe are left out in r²SCAN+U, and one of them might lower the mixture.", "The electrons with a U may settle in several states, and this is the lowest that a search found in this cell."]}, "run_times": {"this_property": ["r²SCAN+U single point with electric field gradients (14 atoms, 7×7×7 k-mesh, spin-polarised): 30 s on 4 vCPUs (AMD EPYC).", "r²SCAN+U single point (14 atoms, 7×7×7 k-mesh, spin-polarised): 40 s on 4 vCPUs (AMD EPYC).", "Together these used 4.7 vCPU-minutes."]}}